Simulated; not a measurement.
{"formula": "SrCu2Zn10", "space_group": "Fmmm", "property": "orbital make-up of the electronic states", "method": {"name": "r²SCAN, with Löwdin's projections of the states", "program": "our DFT code", "known_error": "In our tests on 61 crystals, our DFT code and VASP agreed within 0.05 eV on a centre and 1 point on a share nine times in ten, but another choice of orbitals often changes a share by 10 to 60% of itself, and typically moves a centre by 0.1 eV, or by 0.3 for an early metal's d and 0.7 for a metal's p."}, "notes": ["Our DFT code projects the states on free atoms' orbitals, made orthogonal by Löwdin's method, and our own script averages over energy, so counts and shares are approximate.", "A shell's centre is the mean energy of the middle 80% of its filled states, over all its element's atoms, and its marks are the means around their 10% and 90% points. Its count includes its share of the bonds, so a formally empty shell has one too.", "In our tests against measurement (in arXiv:1505.05245 and arXiv:2007.11150), r²SCAN put the d states of Zn and Cd 1.6 to 3.2 eV too high.", "Energies are from the Fermi level, and states are counted down to −12 eV, or −17 for Zn 3d. A shell may have gaps between its marks, so its centre is a mean and needn't be a level. Weight in a distant band can pull a mark far out, and the centre too.", "Densities of states are of both spins, and are converged to about 5%, except beside narrow peaks and in dips. Those at the Fermi level are averaged over about 0.1 eV, so beside a steep edge they take in its tail.", "The empty d shell of Sr is projected on for the shares, and not for the counts.", "The d shell of Sr is wide enough to take in part of the neighbours' states, so its weight at the Fermi level can be too high."], "caution": "Some of these results are doubtful; see the notes after them.", "structure": {"cell": {"a": 4.97, "b": 12.638, "c": 12.73}, "sites": [["Sr", "4a", 0, 0, 0], ["Cu", "8d", 0.25, 0, 0.25], ["Zn", "8e", 0.25, 0.25, 0], ["Zn", "16m", 0, 0.1119, 0.3818], ["Zn", "16m", 0, 0.1739, 0.1805]], "relaxed_in": "r²SCAN", "starting_structure": "a calculated one from the Alexandria database"}, "values": {"filled_shells": {"Cu 3d": {"electrons_per_atom": 9.8, "centre_eV": -3.31, "lower_mark_eV": -4.3, "upper_mark_eV": -2.4}, "Zn 3d": {"electrons_per_atom": 10.0, "centre_eV": -7.61, "lower_mark_eV": -8.2, "upper_mark_eV": -7.1}}, "states_at_the_fermi_level_per_eV_per_atom": 0.37, "mean_states_per_eV_per_atom_in_ranges_from_the_fermi_level": {"−1.5 to 0 eV": 0.34, "−0.3 to 0 eV": 0.36, "0 to 0.3 eV": 0.33, "0 to 1.5 eV": 0.24}, "shares_at_the_fermi_level_percent": {"Sr 4d": 25, "Cu 3d": 5, "Zn 3d": 2, "the rest": 68}, "states_at_the_fermi_level_per_eV_per_atom_of_its_element": {"Sr 4d": 1.2, "Cu 3d": 0.13, "Zn 3d": 0.008}}, "ground_state": {"method": "r²SCAN", "program": "our DFT code", "energy_above_hull_meV_per_atom": 71, "magnetic_order": "none"}, "notes_on_the_results": {"notes": ["Within 1.5 eV of the Fermi level the density of states, per eV and atom and averaged over about 0.1 eV, is highest (0.39) at −0.05 eV. Within 1.5 eV of the Fermi level it is lowest (0.21) at +0.80 eV.", "The rest of the states lies in shells that aren't named, such as most elements' outer s, or in no orbital, as between the atoms. At the Fermi level it is so large that the named shells are a poor description. Most metals' empty p shells aren't projected on, so their neighbours' counts and shares take in part of that weight."]}, "run_times": {"this_property": ["Our DFT code, r²SCAN single point with density of states, 2 runs (13 atoms, 8×8×8 k-mesh, 15×15×15 k-mesh for the density of states): 53 to 95 s each on 16 vCPUs.", "Of these, the runs added for the analysis of the shells (methods run: r²SCAN) used 25 vCPU-minutes.", "Of these, the runs added for the analysis of the Fermi level (methods run: r²SCAN) used 14 vCPU-minutes.", "A calculation may also rest on runs that weren't added for it."]}}